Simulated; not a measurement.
{"formula": "GeSi", "crystal": "ordered SiGe", "space_group": "F-43m", "property": "how much a point defect lowers the lattice thermal conductivity", "of": {"defect": "a vacancy on Si's site", "site": "4c (0.25, 0.25, 0.25)", "charge": 2, "unpaired_electrons": 0, "masses_amu": {"Si": 28.1}, "1e20_per_cm3_as_percent_of_the_atoms": 0.21}, "series": ["Defects on Si's site in ordered SiGe, at a charge of +2, as scatterers of heat", "A vacancy on Si's site in ordered SiGe, at each charge, as a scatterer of heat", "A vacancy on Si's site in different crystals, at a charge of +2, as a scatterer of heat"], "method": {"programs": "VASP 6.6.1 for the forces, phono3py 4.13 for three-phonon scattering and the Boltzmann equation, FourPhonon 1.3 for four-phonon scattering, and our own scripts for the sum over the three lowest branches, isotope scattering (by Tamura's formula), relaxations, force constants and T-matrix", "steps": ["The defect was relaxed in r²SCAN from only 3 starting structures, which ended within 0.01 eV of each other, and the lowest was kept, so a lower structure may have been missed. Its charge and spin were chosen to give a closed shell, and we haven't checked that this charge is the stable one at any Fermi level.", "It was relaxed in r²SCAN in supercells of 64 and 216 sites, and from r²SCAN's structure in HSE06 and in PBEsol in 64, each at that method's own lattice constants, in a uniform background charge. Since one k-point can distort a defect in the small supercell, r²SCAN relaxed it there with 4 symmetric ones, and the force that one alone then leaves was taken out of the other two methods' relaxations. Its distances and stretching constants are given for the large supercell in r²SCAN, and for the small one in the other two.", "In each of those, force constants were calculated for the first neighbours of the vacant site, and for any far-moved or spin-bearing atoms and their neighbours, by moves of ±0.02 Å, with symmetry used for equivalent atoms. In r²SCAN's small supercell that was done for the nearest 16 atoms, out to about the second neighbours, and every method takes the outer ones' part from there. HSE06 and PBEsol take the change from the small supercell to the large one from r²SCAN. Further out, to about 11 Å, the change in the force constants comes from the defect's strain and the pure crystal's third-order constants.", "Each phonon's rate of scattering is the T-matrix's, which holds to all orders for one defect in an endless crystal (after Mingo and others, 2010). It's averaged over the defect's orientations, multiplied by the concentration, and added to the phonon's other rates. A rate that is given for a frequency is a weighted mean over the phonons within about 12% of it, each scaled to it as the fourth power (or within about 20% and as the square, for the pure crystal's). So near a sharp resonance it can be far from the rate at that very frequency. Mass and bonds interfere, so their separate parts don't add up to the whole. A resonance here is a frequency at which one scattering channel's phase shift rises through an odd multiple of π/2, where that channel scatters as strongly as it can. It may be sharp or very broad, and is counted only if the shift goes on by at least 0.1π before it falls back. The shifts are found with the crystal's spectrum smoothed over about 0.2% of its highest frequency, so a resonance that needs a sharper feature of that spectrum, such as a flat band's edge, isn't counted. In 200 tests on coarser grids of frequencies and wavevectors, 96% gave the same result within 3%. In the others the lowest resonance moved by up to 60%, or was found on only one grid.", "The pure crystal was relaxed in each method, at 0 K and with no thermal expansion. HSE06's was relaxed in r²SCAN with the hybrid's change in the forces and stress added, as found in a supercell of 64 atoms.", "Its harmonic force constants come from moving each atom by ±0.02 Å, in r²SCAN in a supercell of 216 atoms. HSE06's and PBEsol's are those, plus the method's own difference from r²SCAN in 64 atoms. Each supercell has one k-point, away from Γ, and a cutoff of 420 eV. The host's Ge has its d shell in the PAW core. The dipoles' long-range part has VASP's Born charges in PBEsol, and the electronic permittivity in r²SCAN from our DFT code.", "Its third- and fourth-order constants were fitted to the forces in small, randomly shaken supercells, in r²SCAN and in PBEsol. HSE06 has no fit of its own. It takes r²SCAN's, with the third order multiplied by 1.01, the ratio of the two methods' cubic forces in one shaken supercell.", "The conductivity is the lattice's alone, with three-phonon, four-phonon and natural isotope scattering, and is a mean over directions unless one is named. Relaxation times were summed over a mesh of 29,791 wavevectors, except in the three lowest branches, which our own script summed over 6,000 distinct ones that crowd towards Γ. There the three- and four-phonon rates are interpolated, with the three-phonon ones near Γ calculated on meshes two and four times as fine. For longer waves than were calculated, both are taken to fall as the square of the frequency. What the full solution of the Boltzmann equation adds to the relaxation times' result was taken from a mesh of 9,261 wavevectors, and the tunnelling between branches was added."], "known_error": "This method missed our pass mark against measurements at 300 K. For 11 impurities that give few free carriers, r²SCAN's added thermal resistivity is typically off by a factor of 1.6, either way, where the mark was 1.5. The worst three are off by 2.5 to 3, and the conductivity itself typically by 22%. Of 21 pairs of their samples that differ clearly, 15 are in the right order. A twelfth impurity gave no result. It's much worse for dopants that give free carriers. For five in Si, 3C-SiC and GaN, the measured added resistivity is typically four times r²SCAN's, and can be far more, probably because the carriers' own scattering is left out. So these values aren't those of a crystal with that many free carriers. The change in the force constants is cut off beyond the nearest atoms, in every method alike. Against r²SCAN's own forces for a frozen sound wave, on ten dopants, that put the bonds' part of the scattering off by about 10% in the middle of the acoustic band, and by a typical factor of 1.5 (2.7 at worst) at the lowest frequencies tested, either way. Against published calculations of 12 defects, r²SCAN's added resistivity is within 40% for nine. For three shallow dopants it's about two to four times smaller than theirs, which we haven't explained."}, "results": {"r²SCAN": {"mean_conductivity_at_300_K_without_free_carriers_W_per_m_K": {"pure": 128, "1e17 per cm³": 124, "1e18 per cm³": 108, "1e19 per cm³": 66.9, "1e20 per cm³": 26.0, "1e21 per cm³": 8.36}, "defects_per_cm3_that_lower_it_by": {"a tenth": 5.3e+17, "half": 1.1e+19}, "with_1e20_defects_per_cm3": {"fall_at_300_K_percent": 80, "added_thermal_resistivity_at_300_K_m_K_per_kW": 31, "other_conductivities_W_per_m_K": {"at 200 K": {"pure": 194, "with_defects": 34.8}, "at 400 K": {"pure": 95.0, "with_defects": 21.8}, "at 600 K": {"pure": 61.1, "with_defects": 17.1}, "with boundaries that limit free paths to 20 nm, at 300 K": {"pure": 10.5, "with_defects": 6.35}, "with boundaries that limit free paths to 100 nm, at 300 K": {"pure": 29.5, "with_defects": 10.7}, "with boundaries that limit free paths to 1000 nm, at 300 K": {"pure": 73.1, "with_defects": 14.6}}, "below_which_half_of_the_heat_is_carried_by_relaxation_times_at_300_K": {"frequency_THz": {"pure": 2.1}, "free_path_nm": {"pure": 780}}, "mean_scattering_rates_of_phonons_at_300_K_per_ns": {"0.5 THz": {"in_the_pure_crystal": 0.74}, "1 THz": {"in_the_pure_crystal": 1.9}, "1.5 THz": {"in_the_pure_crystal": 2.6}, "2 THz": {"in_the_pure_crystal": 4.0}, "3 THz": {"in_the_pure_crystal": 22}, "4 THz": {"in_the_pure_crystal": 33}}}, "lowest_resonance": {"frequency_THz": 1.4}, "the_neighbours_of_the_empty_site": [{"to": "4 Ge", "distance_Å": 2.39}], "Si's_neighbours_in_the_pure_crystal": [{"to": "4 Ge", "distance_Å": 2.4, "stretching_constant_eV_per_Å2": 7.3}]}, "HSE06": {"no_result": "Relaxed in HSE06 with one k-point, an atom moved 0.56 Å from its place in r²SCAN. But with the effect of 4 symmetric k-points added, as found in r²SCAN, the structure that it reached lies 0.153 eV above its unrelaxed start. So that move is probably false, and no values are given."}, "PBEsol": {"no_result": "Relaxed in PBEsol, in the small supercell, its highest filled level lies only 0.08 eV below the lowest empty one of that spin. Its vibrations would then mix those levels, which force constants don't describe."}}, "structure": {"host": {"cell_in_Å": {"r²SCAN": {"a": 5.553}, "HSE06": {"a": 5.546}, "PBEsol": {"a": 5.56}}, "sites_in_r²SCAN": [["Ge", "4a", 0.0, 0.0, 0.0], ["Si", "4c", 0.25, 0.25, 0.25]], "starting_structure": "a calculated one from the Materials Project"}, "nearby_atoms_in_r²SCAN_in_Å_from_the_empty_site_with_x_along_a_and_y_in_the_plane_of_a_and_b": [["Ge", -1.38, -1.38, -1.38], ["Ge", 1.38, 1.38, -1.38], ["Ge", 1.38, -1.38, 1.38], ["Ge", -1.38, 1.38, 1.38], ["Si", 2.76, 2.76, 0.03], ["Si", -2.76, -2.76, 0.03], ["Si", -2.76, 0.02, -2.76], ["Si", -0.03, 2.76, -2.76], ["Si", 2.76, 0.02, 2.76], ["Si", -0.03, -2.76, 2.76], ["Si", 2.76, -2.76, -0.02], ["Si", 0.02, -2.76, -2.76], ["Si", 2.76, -0.03, -2.76], ["Si", -2.76, 2.76, -0.02], ["Si", -2.76, -0.03, 2.76], ["Si", 0.02, 2.76, 2.76]]}, "notes": {"on all the methods": ["These values are for this defect alone, spread at random, with no clusters or precipitates. The higher concentrations may be far more than the crystal can dissolve.", "A charged defect comes with free carriers or with other defects that balance its charge, and their own scattering is left out, as is any heat that carriers conduct. For a shallow dopant, the free carriers can scatter more than the dopant does.", "Spin–orbit coupling is left out.", "In r²SCAN, the added resistivity at 1e20 per cm³ changes by 2% without the finest mesh of wavevectors, by relaxation times, and by 23% if the second neighbours' own force constants come from the strain alone. So the change in the bonds reaches far, and some of it probably lies beyond the atoms that were moved.", "In the small supercell, one k-point leaves a force of up to 0.20 eV/Å in r²SCAN on the structure that was relaxed with several. So the defect feels its periodic images strongly there, and the other methods' differences from r²SCAN are less sure.", "The real material's atoms are disordered, which scatters phonons strongly. This ordered model conducts much better, so a defect lowers its conductivity by a larger share.", "The pure crystal's own force constants and scattering rates were calculated once beforehand, in 105 core-hours, which the runs below leave out.", "VASP prints its BRMIX warning once in a charged cell's first, rough run, since that starts from neutral atoms' density. That one is harmless."], "on r²SCAN": ["An atom beside the defect is held so loosely that it would move by 0.18 Å (root mean square) along its softest direction at 300 K, against 0.08 Å in the pure crystal. Harmonic force constants describe that poorly, so these values are rough.", "Its highest filled level lies only 0.23 eV below the lowest empty one of that spin. The force constants are sensitive to that gap, and phonons may also scatter by exciting the electrons, which is left out.", "Left free, it lost some of the symmetry of r²SCAN's structure in the small supercell, but gained only 19 meV by that. The single k-point lacks that symmetry too and is the likely cause, so it was relaxed again with the symmetry held, and that is the structure used."]}, "run_times": ["r²SCAN relaxation in VASP, 7 runs (63 to 215 atoms): 69 to 1,362 s each on 32 vCPUs (AMD EPYC).", "r²SCAN relaxation in VASP, 2 runs (63 atoms): 62 to 68 s each on 16 vCPUs (AMD EPYC, Intel Xeon).", "r²SCAN force constants in VASP (63 atoms): 372 s on 16 vCPUs (AMD EPYC).", "the change in the force constants, and the supercell's stability, 3 runs: 1 to 2 s each on 4 vCPUs (AMD EPYC, Intel Xeon).", "r²SCAN force constants in VASP (215 atoms): 1,899 s on 32 vCPUs (AMD EPYC).", "the change in the force constants, matched between the supercells, 2 runs: 1 s each on 4 vCPUs (Intel Xeon).", "the T-matrix, and the Boltzmann equation in phono3py, 2 runs: 252 to 297 s each on 16 vCPUs (AMD EPYC, Intel Xeon).", "the scattering's phase shifts, for any resonances, 2 runs: 83 to 88 s each on 16 vCPUs (AMD EPYC, Intel Xeon).", "HSE06 relaxation in VASP, 4 runs (63 atoms): 276 to 1,559 s each on 16 vCPUs (AMD EPYC).", "HSE06 force constants in VASP (63 atoms): 1,703 s on 16 vCPUs (AMD EPYC).", "PBEsol relaxation in VASP, 4 runs (63 atoms): 44 to 337 s each on 16 vCPUs (AMD EPYC)."]}